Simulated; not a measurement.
{"formula": "MnIn(BF4)F2", "space_group": "C2", "property": "magnetic ground state among collinear orders", "method": {"name": "r²SCAN+U (U = 1.7 eV on Mn)", "program": "dft", "known_error": "On oxides and halides with a U in our tests, it told rightly whether a magnet has a net moment or is an antiferromagnet in 158 of 184, missed measured ordered moments by 0.3 μB on average, and gave an order to 10 of 11 that really have none. Its competing phases and elements may have used one too. Put on one zero, their energies agreed within 0.13 meV per atom in nine of ten, but about one magnetic run in fifty ended in another state."}, "notes": ["The moments are spins alone, and a site's is that within a sphere whose radius is about 0.4 of its atom's shortest bond.", "A label such as F3 counts that element's sites, in the structure's order.", "In our tests on five chlorides and bromides, the gap in r²SCAN with a U was up to 1.5 eV too narrow. We have tested no fluoride, whose gap may be several eV too narrow."], "caution": "Some of these results are doubtful; see the notes after them.", "values": {"magnetic_order": "ferromagnetic", "kind_of_order_is_decided_in_this_method": false, "net_moment_μB_per_formula_unit": 5.0, "magnetisation_T": 0.36, "site_moments_μB": {"Mn": 4.06, "F3": 0.03}, "list_of_orders": [{"order": "spins opposed in none of the Mn–Mn pairs at 5.19 Å, all at 5.53 Å and all at 6.49 Å", "energy_meV_per_magnetic_atom": -0.2}, {"order": "spins opposed in none of the Mn–Mn pairs at 5.19 Å, all at 5.53 Å and none at 6.49 Å", "energy_meV_per_magnetic_atom": -0.1}, {"order": "spins opposed in all of the Mn–Mn pairs at 5.19 Å, half at 5.53 Å and none at 6.49 Å", "energy_meV_per_magnetic_atom": -0.1}, {"order": "spins opposed in all of the Mn–Mn pairs at 5.19 Å, half at 5.53 Å and all at 6.49 Å", "energy_meV_per_magnetic_atom": -0.1}, {"order": "parallel spins", "energy_meV_per_magnetic_atom": 0}]}, "structure": {"cell": {"a": 5.193, "b": 9.758, "c": 6.492, "beta": 103.93}, "sites": [["Mn", "2a", 0, 0, 0], ["In", "2b", 0, 0.6518, 0.5], ["B", "2a", 0, 0.3004, 0], ["F", "4c", 0.1141, 0.214, 0.8731], ["F", "4c", 0.1992, 0.3829, 0.1244], ["F", "4c", 0.2428, 0.4958, 0.7261]], "relaxed_in": "r²SCAN+U (U = 1.7 eV on Mn)", "starting_structure": "a calculated one from the Alexandria database"}, "ground_state": {"method": "r²SCAN+U", "program": "dft", "energy_above_hull_meV_per_atom": 120}, "notes_on_the_results": {"notes": ["By their coarse meshes of k-points, the list's energies can be several meV off.", "The lowest orders that were compared lie within 1 meV per magnetic atom of each other, so in this method the crystal would order only below about 10 K, if at all, unless other pairs of spins couple more strongly.", "The magnetic order is undecided, since the lowest states are too close to rank with confidence. One of them has opposed spins and no net moment, and the values are for another.", "No state is clearly lower than this one, of those found from six collinear starts. The list's distances and energies, per Mn, are from rougher runs with fewer k-points, on the structure relaxed from parallel spins. With the full k-points, and relaxed only where that promised a gain, the best other state lies 0.2 meV per Mn lower. That is so slight that parallel spins are shown by convention. The gap depends on the order: in r²SCAN+U and on the same k-points, another state, with opposed spins and no net moment, has a gap that is 0.08 eV wider. The list leaves out further states, from 0.0 up."]}}